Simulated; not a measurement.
{"formula": "EuF2", "space_group": "Fm-3m", "property": "orbital make-up of the electronic states", "method": {"name": "r²SCAN, with Löwdin's projections of the states", "program": "our DFT code", "known_error": "In our tests on 61 crystals, our DFT code and VASP agreed within 0.05 eV on a centre and 1 point on a share nine times in ten, but another choice of orbitals often changes a share by 10 to 60% of itself, and typically moves a centre by 0.1 eV, or by 0.3 for an early metal's d and 0.7 for a metal's p."}, "notes": ["Our DFT code projects the states on free atoms' orbitals, made orthogonal by Löwdin's method, and our own script averages over energy, so counts and shares are approximate.", "A shell's centre is the mean energy of the middle 80% of its filled states, over all its element's atoms, and its marks are the means around their 10% and 90% points. Its count includes its share of the bonds, so a formally empty shell has one too.", "What a shell has below the lowest energy that is counted, as in the 2s bands of N, O and F, is left out, so its count can be short.", "Energies are from the valence-band top, and states are counted down to −12 eV. A shell may have gaps between its marks, so its centre is a mean and needn't be a level. Weight in a distant band can pull a mark far out, and the centre too.", "The shares of the highest filled and the lowest empty state are means over any states that are degenerate with them. Those within 0.3 eV can differ, since a flatter band nearby can outweigh that state.", "The d shell of Eu is wide enough to take in part of the neighbours' states, so its weight in the filled states can be too high.", "These states are calculated without spin–orbit coupling, which would split Eu 4f.", "The remaining notes are on the crystal's structure and ground state.", "r²SCAN can make the volume of a compound of divalent Eu 5% too small.", "Going by its formulas, the lowest mixture of competing phases holds more trivalent Eu than the crystal does. r²SCAN binds that ion too weakly, and so puts the crystal too low against that mixture, by up to about 60 meV per atom.", "r²SCAN puts europium's filled 4f states too high, so the real gap may be much wider than r²SCAN's.", "r²SCAN can choose the wrong magnetic order, or give one to a crystal that really has none."], "caution": "Some of these results are doubtful; see the notes after them.", "values": {"filled_shells": {"Eu 5d": {"electrons_per_atom": 0.6, "centre_eV": -8.3, "lower_mark_eV": -8.8, "upper_mark_eV": -7.0}, "Eu 4f": {"electrons_per_atom": 7.0, "centre_eV": -0.15, "lower_mark_eV": -0.2, "upper_mark_eV": -0.1}, "F 2p": {"electrons_per_atom": 5.5, "centre_eV": -7.88, "lower_mark_eV": -8.6, "upper_mark_eV": -7.3}}, "shares_within_0.3_eV_of_the_valence_band_top_percent": {"Eu 4f": 99, "F 2p": 1}, "shares_within_0.3_eV_of_the_conduction_band_bottom_percent": {"F 2p": 1, "the rest": 99}, "shares_of_the_highest_filled_state_percent": {"Eu 4f": 98, "F 2p": 2}, "shares_of_the_lowest_empty_state_percent": {"the rest": 100}, "other_spins_edge_below_the_valence_band_top_eV": 7.17, "other_spins_edge_above_the_conduction_band_bottom_eV": 0.52, "top_and_bottom_have_opposite_spins": false}, "structure": {"cell": {"a": 5.807}, "sites": [["Eu", "4a", 0, 0, 0], ["F", "8c", 0.25, 0.25, 0.25]], "relaxed_in": "r²SCAN", "starting_structure": "a measured one from the Crystallography Open Database"}, "ground_state": {"method": "r²SCAN", "program": "our DFT code", "energy_above_hull_meV_per_atom": 0, "magnetic_order": "ferromagnetic", "kind_of_order_is_decided_in_this_method": false}, "notes_on_the_results": {"notes": ["The rest of the states lies in shells that aren't named, such as most elements' outer s, or in no orbital, as between the atoms. At the conduction-band bottom it is so large that the named shells are a poor description. Most metals' empty p shells aren't projected on, so their neighbours' counts and shares take in part of that weight.", "The remaining notes are on the crystal's structure and ground state.", "The magnetic order is undecided, since the lowest states are too close to rank with confidence.", "The gap depends on the order: in r²SCAN and on the same k-points, another state, with opposed spins and no net moment, has a gap of 0.30 eV."]}, "run_times": {"this_property": ["Our DFT code, r²SCAN single point with density of states (3 atoms, 11×11×11 k-mesh, 17×17×17 k-mesh for the density of states, spin-polarised): 17 s on 4 vCPUs (AMD EPYC)."]}}